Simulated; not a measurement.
{"formula": "TiPd6Tl", "space_group": "P4/mmm", "property": "plasma frequency and Fermi velocity", "method": {"name": "r²SCAN", "program": "The DFT code and BoltzTraP2 26.3.1", "known_error": "In our tests on 28 metals, its plasma frequencies missed the measured ones by 13% in the median and were mostly too high, most of all in the magnets Fe and FeSn, at 1.7 and 2.6 times the measured."}, "notes": ["BoltzTraP2 interpolated the bands from 1014 irreducible k-points. The sums over the Fermi surface are at 300 K, without spin–orbit coupling. The plasma frequency is Drude's, unscreened. All electrons are taken to have one mean free path λ, which isn't calculated. Correlations that make electrons heavier are left out."], "values": {"plasma_frequency_eV": 3.34, "rms_fermi_velocity_1e5_m_per_s": 4.71, "resistivity_times_mean_free_path_1e-16_ohm_m2": 24.8, "lowest_plasma_frequency_eV": 2.67, "highest_plasma_frequency_eV": 3.62, "resistivity_times_mean_free_path_along_best_axis_1e-16_ohm_m2": 21.5, "resistivity_times_mean_free_path_along_worst_axis_1e-16_ohm_m2": 35.3}, "structure": {"cell": {"a": 3.968, "c": 7.962}, "sites": [["Ti", "1a", 0, 0, 0], ["Pd", "1c", 0.5, 0.5, 0], ["Pd", "1d", 0.5, 0.5, 0.5], ["Pd", "4i", 0, 0.5, 0.2343], ["Tl", "1b", 0, 0, 0.5]], "relaxed_in": "r²SCAN", "starting_structure": "a calculated one from the Alexandria database"}, "ground_state": {"method": "r²SCAN", "program": "dft", "energy_above_hull_meV_per_atom": 0, "magnetic_order": "none"}, "notes_on_the_results": {"notes": ["The plasma frequency is 3.62 eV in the ab plane and 2.67 along c, with a root mean square of 3.34. On their own k-mesh, these sums have 0.30 states per eV and atom at the Fermi level.", "The resistivity times λ is 21.5 × 10⁻¹⁶ Ω m² in the ab plane and 35.3 along c, with a harmonic mean of 24.8."]}, "run_times": {"this_property": ["r²SCAN single point with band energies, 2 runs (8 atoms, 384 k-points): 12 s (bands at 72 k-points) and 26 s (bands at 165 k-points) on 4 vCPUs (Intel Xeon).", "r²SCAN single point with band energies, 5 runs (8 atoms, 384 k-points): from 12 s (bands at 400 k-points) to 29 s (bands at 320 k-points) on 16 vCPUs (Intel Xeon), summing to 93 s.", "BoltzTraP2, band interpolation and Boltzmann transport, 4 runs (8 atoms, 7 bands): from 5 s (72 irreducible k-points) to 11 s (1,014 irreducible k-points) on 4 vCPUs (AMD EPYC), summing to 29 s.", "Together these used 29 vCPU-minutes."]}}